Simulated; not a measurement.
{"formula": "Na2PbUO6", "space_group": "R3", "property": "electric field gradients and quadrupole couplings", "method": {"name": "r²SCAN", "program": "dft", "known_error": "In our tests on 74 crystals, 83 quadrupole couplings of various elements lay typically 10% from the measured ones, and within 25% four times in five, though small ones can be far off."}, "notes": ["The gradients are for atoms at rest. Vzz is the tensor's principal value of largest size. A coupling is the size of eQVzz/h, for the isotope's tabulated quadrupole moment Q (Stone, IAEA, INDC(NDS)-0833, 2021). A site's number counts its element's sites in the structure's order. The gradients are calculated with harder PAW data than usual, which can change the gradients at elements other than U by about a tenth.", "Spin–orbit coupling is left out, which can move the gradients at and beside Pb and U. In our tests it moved some heavy elements' by next to nothing, and Bi's in Bi₂Se₃ by over half.", "The remaining notes are on the crystal's structure and ground state.", "Where empty 5f levels set the gap, that in r²SCAN can be far narrower than a hybrid functional's, and we haven't tested it against measurement.", "With spin–orbit coupling a gap in r²SCAN is usually too narrow, so it needn't be nearer the real one than the gap without."], "structure": {"cell": {"a": 5.735, "c": 14.518}, "sites": [["Na", "3a", 0, 0, 0], ["Na", "3a", 0, 0, 0.4984], ["Pb", "3a", 0, 0, 0.2282], ["U", "3a", 0, 0, 0.7268], ["O", "9b", 0.0005, 0.4062, 0.4705], ["O", "9b", 0.0788, 0.7291, 0.3076]], "relaxed_in": "r²SCAN", "starting_structure": "a calculated one from the Alexandria database"}, "values": {"sites": {"Na1": {"Vzz_1e21_V_per_m2": 1.21, "asymmetry": 0.0, "isotope": "23Na", "quadrupole_coupling_size_MHz": 3.03, "highest_NQR_line_MHz": 1.52}, "Na2": {"Vzz_1e21_V_per_m2": 1.1, "asymmetry": 0.0, "isotope": "23Na", "quadrupole_coupling_size_MHz": 2.76, "highest_NQR_line_MHz": 1.38}, "Pb": {"Vzz_1e21_V_per_m2": 1.63, "asymmetry": 0.0}, "U": {"Vzz_1e21_V_per_m2": -3.15, "asymmetry": 0.0, "Vzz_axis": "along c"}, "O1": {"Vzz_1e21_V_per_m2": 7.14, "asymmetry": 0.06, "isotope": "17O", "quadrupole_coupling_size_MHz": 4.42, "highest_NQR_line_MHz": 1.32}, "O2": {"Vzz_1e21_V_per_m2": 8.1, "asymmetry": 0.07, "isotope": "17O", "quadrupole_coupling_size_MHz": 5.02, "highest_NQR_line_MHz": 1.5}}}, "ground_state": {"method": "r²SCAN", "program": "dft", "energy_above_hull_meV_per_atom": 27, "magnetic_order": "none"}, "run_times": {"this_property": ["r²SCAN single point with electric field gradients (10 atoms, 7×7×7 k-mesh, 800 eV cutoff): 32 s on 4 vCPUs (AMD EPYC)."]}}